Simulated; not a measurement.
{"formula": "CdGa4As4S", "space_group": "R3m", "property": "point defect", "of": {"defect": "In on Cd's site"}, "method": {"name": "HSE06 supercell at one k-point, with the atoms held where r²SCAN left them after a search in PBEsol, and corrected for its size", "program": "VASP 6.6.1, with our DFT code for the band gap and the permittivities, and pydefect 0.10.1 for the correction", "known_error": "Twenty donors' levels were 0.13 eV from measured ones on average, but the eight deeper than 0.1 eV were 0.3 off and the worst 1.2."}, "notes": ["Charges from +1 to −1 were calculated, in a supercell of 70 atoms whose images lie 10.6 Å apart. There, at one mean-value k-point, away from Γ, VASP relaxed ten defect structures with PBEsol, and then, with r²SCAN, the best at each charge that the defect held. A relaxation stops, often at its first step in the second functional, once it is predicted to gain under 4 meV more in the first or 8 meV in the second, and that gain is counted. One that runs out of steps may have up to 50 meV left. The size correction (after Kumagai and Oba) uses a static permittivity of 12.7 to 13.0 by axis.", "Only the nearest neighbours are listed, so longer bonds may be left out.", "A shallow level's depth isn't the hybrid's own, since the model takes its mass and permittivity from the study in r²SCAN."], "structure": {"cell": {"a": 4.02, "c": 49.762}, "sites": [["Cd", "3a", 0, 0, 0], ["Ga", "3a", 0, 0, 0.1997], ["Ga", "3a", 0, 0, 0.4016], ["Ga", "3a", 0, 0, 0.5984], ["Ga", "3a", 0, 0, 0.8006], ["As", "3a", 0, 0, 0.0521], ["As", "3a", 0, 0, 0.2492], ["As", "3a", 0, 0, 0.4512], ["As", "3a", 0, 0, 0.8502], ["S", "3a", 0, 0, 0.6447]], "relaxed_in": "r²SCAN", "starting_structure": "a calculated one from the Materials Project"}, "values": {"host_band_gap_eV": 1.24, "stable_charges": [1, 0], "transition_levels": [{"charges": "+1/0", "above_valence_band_eV": 1.24, "below_conduction_band_eV": 0.0, "kind": "shallow donor"}]}, "ground_state": {"method": "r²SCAN", "program": "our DFT code", "energy_above_hull_meV_per_atom": 7, "magnetic_order": "none"}, "notes_on_the_results": {"notes": ["VASP then ran HSE06 on two of the defect's structures and on the perfect cell, with the atoms held. Those are the states that were stable in r²SCAN or might become so, and the hybrid hasn't tested any other charge. The valence-band top is the perfect cell's highest level, moved by r²SCAN's step from its k-point to the true top, and the gap of 1.2 eV is HSE06's by our DFT code.", "As the Fermi level rises through the gap, the defect's charge goes from +1 to 0. (+1/0) is shallow: no deeper state of its electron was found, and a hydrogen-like model with a calculated band mass of 0.08 free-electron masses binds it by under 0.01 eV. No negative state was found to be stable in the gap.", "Counting from the valence-band top, the study from r²SCAN's energies, in the same gap, has (+1/0) shallow, under 0.01 eV from the conduction-band bottom by a hydrogen-like model.", "At a charge of +1, it has 3 S at 2.51 Å and 1 As at 2.60 Å, where Cd had 3 S at 2.56 Å and 1 As at 2.59 Å.", "At a charge of −1 the extra electrons spread widely from each of the search's usual starting structures that settled in PBEsol, whose conduction band lies too low. So four distorted starting structures were relaxed again at a k-point where that band lies 0.49 eV higher. The lowest structure that kept those electrons localised was relaxed in r²SCAN at the usual k-point, and kept them there too.", "The remaining notes are on the crystal's structure and ground state.", "At its size, the gap in r²SCAN is typically 20 to 40% too narrow, by our tests, and can be under half the real one."]}, "run_times": {"this_property": ["Our DFT code, r²SCAN single point (10 atoms, 49 k-points): 11 s on 4 vCPUs (AMD EPYC).", "Our DFT code, HSE06 single point (10 atoms, 100 k-points): 47 min on 16 vCPUs (AMD EPYC).", "Our DFT code, r²SCAN single point with band energies (10 atoms, 100 k-points, bands at 4 k-points): 13 s on 4 vCPUs (AMD EPYC).", "Our DFT code, r²SCAN DFPT Γ-point phonons, permittivity and Born charges with their ground state (10 atoms, 121 k-points, 484-point k-mesh for the density and further k-points of its own for the field's response): 3.7 min on 16 vCPUs (AMD EPYC).", "pydefect, finite-size charge corrections, 11 runs: 2 to 3 s each on 4 vCPUs, summing to 28 s.", "Its runs, timed or not, include those on the perfect crystal, and the semilocal search for the defect's structures."]}}